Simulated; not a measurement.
{"formula": "La3RhIn5", "space_group": "P-62m", "property": "electric field gradients and quadrupole couplings", "method": {"name": "r²SCAN", "program": "dft", "known_error": "In our tests on 74 crystals, 83 quadrupole couplings of various elements lay typically 10% from the measured ones, and within 25% four times in five, though small ones can be far off."}, "notes": ["The gradients are for atoms at rest. Vzz is the tensor's principal value of largest size. A coupling is the size of eQVzz/h, for the isotope's tabulated quadrupole moment Q (Stone, IAEA, INDC(NDS)-0833, 2021). A site's number counts its element's sites in the structure's order.", "Spin–orbit coupling is left out, which can move the gradients at and beside In. In our tests it moved some heavy elements' by next to nothing, and Bi's in Bi₂Se₃ by over half."], "caution": "Some of these results are doubtful; see the notes after them.", "structure": {"cell": {"a": 7.645, "c": 4.766}, "sites": [["La", "3f", 0.3867, 0, 0], ["Rh", "1a", 0, 0, 0], ["In", "2d", "1/3", "2/3", 0.5], ["In", "3g", 0.7676, 0, 0.5]], "relaxed_in": "r²SCAN", "starting_structure": "a calculated one from the Alexandria database"}, "values": {"sites": {"La": {"Vzz_1e21_V_per_m2": -5.82, "asymmetry": 0.19, "isotope": "139La", "quadrupole_coupling_size_MHz": 29.0, "highest_NQR_line_MHz": 6.19}, "Rh": {"Vzz_1e21_V_per_m2": -1.97, "asymmetry": 0.0}, "In1": {"Vzz_1e21_V_per_m2": -17.3, "asymmetry": 0.0, "Vzz_axis": "along c", "isotope": "115In", "quadrupole_coupling_size_MHz": 322, "highest_NQR_line_MHz": 53.7}, "In2": {"Vzz_1e21_V_per_m2": -9.82, "asymmetry": 0.62, "Vzz_axis": "along c", "isotope": "115In", "quadrupole_coupling_size_MHz": 183, "highest_NQR_line_MHz": 29.6}}}, "ground_state": {"method": "r²SCAN", "program": "dft", "energy_above_hull_meV_per_atom": 0, "magnetic_order": "none"}, "notes_on_the_results": {"notes": ["By Löwdin's projections, In1's p orbital along the axis of Vzz holds 0.94 electrons, and the two across it 0.70 each on average; In2's p orbital along the axis of Vzz holds 0.84 electrons, and the two across it 0.67 each on average. These counts move charge from anions to cations, so they compare only between sites with like neighbours, and to about 0.03 electron. In our tests such counts followed large changes of a gradient, but not always those of about 10%.", "At La and Rh, a coarser mesh of k-points may change the gradient by up to a quarter, or by 0.04 × 10²¹ V/m² where it is small."]}, "run_times": {"this_property": ["r²SCAN single point with electric field gradients (9 atoms, 2,057 k-points): 25 s on 16 vCPUs (AMD EPYC).", "r²SCAN single point with electric field gradients (9 atoms, 1,134 k-points): 39 s on 4 vCPUs (AMD EPYC).", "r²SCAN single point (9 atoms, 539 k-points): 48 s on 4 vCPUs (AMD EPYC).", "Together these used 12 vCPU-minutes."]}}